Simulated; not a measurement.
{"formula": "Pt4Cu3Ga2", "space_group": "C2/m", "property": "Bader charges", "method": {"name": "r²SCAN, with Bader's analysis of the density", "program": "our DFT code", "known_error": "In our tests on over 100 crystals, our DFT code's and VASP's mean charges of an element differed by 0.01 e in the median, and by about 0.3 e at most, in perchlorates, where our DFT code's match a calculation with all the electrons."}, "notes": ["Sites are numbered by element in the order of the structure's list, and are given only where an element's atoms differ by 0.05 e or more.", "A Bader charge is not an oxidation state: in a salt it's usually smaller, and in an alloy it also counts how the atoms share the space.", "Our own script averages the atoms' charges, and gives any maximum of the density on a bond between two like atoms of a non-metal or metalloid to those atoms.", "Electrons between the atoms, as in an electride, count as an atom's unless the density has a maximum there.", "The values leave out spin–orbit coupling."], "structure": {"cell": {"a": 7.724, "b": 4.022, "c": 8.023, "beta": 97.04}, "sites": [["Pt", "4i", 0.0035, 0, 0.327], ["Pt", "4i", 0.3298, 0, 0.1121], ["Cu", "2a", 0, 0, 0], ["Cu", "4i", 0.3388, 0, 0.4634], ["Ga", "4i", 0.3321, 0, 0.778]], "relaxed_in": "r²SCAN", "starting_structure": "a calculated one from the Alexandria database"}, "values": {"mean_charges_e": {"Pt": -0.65, "Cu": 0.29, "Ga": 0.86}, "charges_of_unlike_sites_e": {"Pt1": -0.67, "Pt2": -0.62, "Cu1": 0.38, "Cu2": 0.24}, "mean_basin_volumes_Å3": {"Pt": 17.8, "Cu": 10.7, "Ga": 10.3}}, "ground_state": {"method": "r²SCAN", "program": "our DFT code", "energy_above_hull_meV_per_atom": 47, "magnetic_order": "none"}, "run_times": {"this_property": ["Our DFT code, r²SCAN single point with Bader charges (9 atoms, 720 k-points): 22 s on 16 vCPUs (AMD EPYC)."]}}